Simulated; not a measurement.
{"formula": "K2PdSe10", "space_group": "Pbam", "property": "relaxed structure and ground state", "method": {"name": "r²SCAN", "program": "VASP 6.6.1", "in_general": "The crystal is relaxed with density functional theory in VASP, a plane-wave PAW code, using r²SCAN, a meta-GGA functional, with spin. DFT starts from a learned potential's guess (PET-MAD or PET-OMat) where that lies near the starting structure, and from the starting structure too where the guess goes far. A few collinear magnetic orders are tried wherever a moment survives, and the relaxation keeps the starting symmetry unless such an order lowers it. All this is at 0 K, for perfectly ordered crystals, without zero-point energy, spin–orbit coupling, a Hubbard U or long-range dispersion forces. VASP gives the energies, forces and stresses, and our own optimiser moves the atoms and the cell, with the stress corrected for the finite cutoff."}, "structure": {"cell": {"a": 8.482, "b": 16.718, "c": 11.178}, "sites": [["K", "4g", 0.2218, 0.1185, 0], ["K", "4h", 0.2523, 0.388, 0.5], ["Pd", "4e", 0, 0, 0.2512], ["Se", "4g", 0.1483, 0.4064, 0], ["Se", "4h", 0.1823, 0.1771, 0.5], ["Se", "8i", 0.0332, 0.8552, 0.23], ["Se", "8i", 0.1579, 0.649, 0.3318], ["Se", "8i", 0.2073, 0.3255, 0.1672], ["Se", "8i", 0.2136, 0.5167, 0.271]], "relaxed_in": "r²SCAN", "starting_structure": "a measured one from the Crystallography Open Database", "before_relaxation": {"space_group": "Pbam", "cell": {"a": 8.293, "b": 16.432, "c": 10.987}, "sites": [["K", "4g", 0.2224, 0.1256, 0], ["K", "4h", 0.2329, 0.3881, 0.5], ["Pd", "4e", 0, 0, 0.2515], ["Se", "4g", 0.1464, 0.4106, 0], ["Se", "4h", 0.1729, 0.1763, 0.5], ["Se", "8i", 0.0353, 0.8535, 0.2322], ["Se", "8i", 0.1555, 0.6524, 0.3329], ["Se", "8i", 0.1992, 0.3249, 0.1666], ["Se", "8i", 0.2083, 0.5175, 0.2692]]}}, "values": {"volume_Å3_per_atom": 30.48, "density_g_per_cm3": 4.08, "formation_energy_eV_per_atom": -0.459, "cohesive_energy_eV_per_atom": 2.85, "band_gap_eV": 1.1, "least_direct_gap_eV": 1.1, "magnetic_order": "none"}, "measured": ["The calculation began from the structure of COD 8107492 (Kim, Zeitschrift für Kristallographie - New Crystal Structures, 2023, doi:10.1515/ncrs-2023-0081)."], "notes_on_the_results": {"notes": ["Relaxed K₂PdSe₁₀: space group Pbam, 52 atoms in the primitive cell, 30.48 Å³ per atom, 4.08 g/cm³", "Neighbours: K1 and K2 have 10 Se at 3.36 to 4.00 Å and 2 Pd at 3.92 to 3.96 Å [more Se from 4.48 Å]. Pd has 4 Se (2 at 2.45 and 2 at 2.46 Å) [PdSe₄ square]. Se1, Se2, Se4 and Se5 have 2 Se at 2.36 Å (105 to 108° apart) and 2 K at 3.58 to 4.00 Å. Se3 and Se6 have 1 Se at 2.36 Å, 1 Pd at 2.45 to 2.46 Å (Se–Se–Pd 109 to 110°) and 2 K at 3.36 to 3.57 Å.", "DFT ends in this structure both from the starting structure and from a learned potential's guess.", "Formation energy: −0.459 eV per atom, from bcc K (space group Im-3m), fcc Pd (space group Fm-3m, ferromagnetic in r²SCAN, unlike the real metal; the moments lower it by about 10 meV per atom) and trigonal Se (space group P3_121).", "Magnetism: no moments survive from a start with parallel spins.", "Band gap (r²SCAN): 1.10 eV, direct, at Γ."]}, "run_times": {"this_calculation": ["The learned potential PET-MAD, first guess at the structure, which DFT may not use (52 atoms): 24 s on 4 vCPUs (AMD EPYC).", "VASP, r²SCAN single point, 3 runs (52 atoms): from 11 min (4 k-points, spin-polarised, light settings) to 21 min (18 k-points) on 16 vCPUs, summing to 47 min.", "The learned potential PET-OMat, finite-difference Hessian to precondition DFT's relaxation, 2 runs (52 atoms): 16 to 17 s each on 4 vCPUs (AMD EPYC).", "VASP, r²SCAN relaxation, 2 runs (52 atoms, 4 k-points, 4 steps): 26 to 30 min each on 16 vCPUs (AMD EPYC).", "VASP, r²SCAN single point with band energies (52 atoms, 8 k-points, bands at 37 k-points): 65 min on 16 vCPUs (Intel Xeon).", "Together these used 45 vCPU-hours."]}}